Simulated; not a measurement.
{"formula": "HfRuZn4", "space_group": "F-43m", "property": "band gap under pressure", "method": {"name": "r²SCAN, from cells of slightly less and more volume with the shape and atoms relaxed, at 0 K", "program": "dft", "known_error": "In our tests of r²SCAN on nine mostly stiff crystals without moments, the gap's dE/d ln V was on average 1.0 eV from the measured one and its dE/dP 7 meV per GPa, though a soft crystal's error per GPa can be many times that."}, "notes": ["The slopes leave out spin–orbit coupling, which can change them.", "The remaining notes are on the crystal's structure and ground state.", "In an intermetallic compound, boride, carbide or silicide of a transition metal, the gap in r²SCAN can be too wide as well as too narrow."], "caution": "Some of these results are doubtful; see the notes after them.", "values": {"gap_slope_with_pressure_meV_per_GPa": 2.5, "gap_slope_with_log_volume_eV": -0.4, "least_direct_gap_slope_with_log_volume_eV": -0.4, "hydrostatic_bulk_modulus_GPa": 161}, "structure": {"cell": {"a": 6.984}, "sites": [["Hf", "4a", 0, 0, 0], ["Ru", "4c", 0.25, 0.25, 0.25], ["Zn", "16e", 0.6244, 0.6244, 0.6244]], "relaxed_in": "r²SCAN", "starting_structure": "a calculated one from the Open Quantum Materials Database"}, "ground_state": {"method": "r²SCAN", "program": "dft", "energy_above_hull_meV_per_atom": 0, "band_gap_eV": 0.45, "band_gap_with_spin_orbit_eV": 0.38, "magnetic_order": "none"}, "notes_on_the_results": {"notes": ["With 2% less and more volume (steps of 0.02 in ln V), and the shape and atoms relaxed, the pressure changes by +3.37 and −3.07 GPa, which is a bulk modulus of 161 GPa.", "The r²SCAN gap changes by +8 meV when squeezed and by −8 meV when stretched, so dE/d ln V is −0.40 eV and dE/dP is 2.5 meV per GPa.", "The gap stays direct, so the least direct gap has nearly the same slope.", "A slope of under 1 eV in the volume is within the method's error, so even its sign is unsure."]}, "run_times": {"this_property": ["r²SCAN relaxation in a fixed cell, 3 runs (6 atoms, 432 k-points): from 5 s (1 step) to 7 s (3 steps) on 4 vCPUs (AMD EPYC), summing to 18 s.", "r²SCAN single point with band energies, 3 runs (6 atoms, 7×7×7 k-mesh, bands at 21 k-points): 5 to 8 s each on 4 vCPUs (AMD EPYC), summing to 18 s.", "Together these used 2.4 vCPU-minutes."]}}